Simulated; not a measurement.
{"formula": "C6H7N5O4S", "space_group": "P-1", "property": "orbital make-up of the electronic states", "method": {"name": "r²SCAN+rVV10, with Löwdin's projections of the states", "program": "our DFT code", "known_error": "In our tests on 61 crystals, our DFT code and VASP agreed within 0.05 eV on a centre and 1 point on a share nine times in ten, but another choice of orbitals often changes a share by 10 to 60% of itself, and typically moves a centre by 0.1 eV, or by 0.3 for an early metal's d and 0.7 for a metal's p."}, "notes": ["Our DFT code projects the states on free atoms' orbitals, made orthogonal by Löwdin's method, and our own script averages over energy, so counts and shares are approximate.", "A shell's centre is the mean energy of the middle 80% of its filled states, over all its element's atoms, and its marks are the means around their 10% and 90% points. Its count includes its share of the bonds, so a formally empty shell has one too.", "Energies are from the valence-band top, and states are counted down to −12 eV. A shell may have gaps between its marks, so its centre is a mean and needn't be a level. Weight in a distant band can pull a mark far out, and the centre too.", "The shares of the highest filled and the lowest empty state are means over any states that are degenerate with them. Those within 0.3 eV can differ, since a flatter band nearby can outweigh that state.", "The rest of the states lies in shells that aren't named, such as most elements' outer s, or in no orbital, as between the atoms.", "The remaining notes are on the crystal's structure and ground state.", "In a crystal of molecules, the gap in r²SCAN+rVV10 was typically 35 to 45% narrower than by G₀W₀ in our tests."], "caution": "Some of these results are doubtful; see the notes after them.", "values": {"filled_shells": {"C 2p": {"electrons_per_atom": 2.7, "centre_eV": -4.67, "lower_mark_eV": -9.6, "upper_mark_eV": -0.8}, "H 1s": {"electrons_per_atom": 0.6, "centre_eV": -6.26, "lower_mark_eV": -10.0, "upper_mark_eV": -3.3}, "O 2p": {"electrons_per_atom": 4.9, "centre_eV": -2.66, "lower_mark_eV": -7.0, "upper_mark_eV": -0.2}, "N 2p": {"electrons_per_atom": 3.3, "centre_eV": -4.59, "lower_mark_eV": -10.1, "upper_mark_eV": -1.0}, "S 3p": {"electrons_per_atom": 1.3, "centre_eV": -5.92, "lower_mark_eV": -8.6, "upper_mark_eV": -3.2}}, "shares_within_0.3_eV_of_the_valence_band_top_percent": {"O 2p": 95, "C 2p": 2, "N 2p": 2, "the rest": 1}, "shares_within_0.3_eV_of_the_conduction_band_bottom_percent": {"C 2p": 60, "N 2p": 37, "the rest": 3}, "shares_of_the_highest_filled_state_percent": {"O 2p": 93, "C 2p": 3, "N 2p": 2, "the rest": 1}, "shares_of_the_lowest_empty_state_percent": {"C 2p": 61, "N 2p": 36, "the rest": 3}}, "structure": {"cell": {"a": 6.393, "b": 7.524, "c": 10.047, "alpha": 77.11, "beta": 75.08, "gamma": 77.94}, "sites": [["C", "2i", 0.2113, 0.2478, 0.3222], ["C", "2i", 0.2122, 0.1471, 0.2234], ["C", "2i", 0.2291, 0.2347, 0.0839], ["C", "2i", 0.2377, 0.5175, 0.1513], ["C", "2i", 0.2401, 0.4236, 0.0478], ["C", "2i", 0.2394, 0.1268, 0.9787], ["H", "2i", 0.2007, 0.1885, 0.4313], ["H", "2i", 0.2004, 0.0017, 0.2558], ["H", "2i", 0.2263, 0.5045, 0.3572], ["H", "2i", 0.2466, 0.6635, 0.1324], ["H", "2i", 0.2525, 0.4963, 0.9407], ["H", "2i", 0.2679, 0.0382, 0.691], ["H", "2i", 0.3333, 0.4661, 0.6349], ["O", "2i", 0.203, 0.7029, 0.4274], ["O", "2i", 0.2527, 0.9142, 0.5633], ["O", "2i", 0.2863, 0.5917, 0.6601], ["O", "2i", 0.4337, 0.2953, 0.5404], ["N", "2i", 0.2256, 0.4278, 0.2836], ["N", "2i", 0.2463, 0.9416, 0.0075], ["N", "2i", 0.2463, 0.1945, 0.8435], ["N", "2i", 0.2563, 0.8916, 0.8891], ["N", "2i", 0.2559, 0.0443, 0.7944], ["S", "2i", 0.3295, 0.737, 0.5189]], "relaxed_in": "r²SCAN+rVV10", "starting_structure": "a measured one from the Crystallography Open Database"}, "ground_state": {"method": "r²SCAN+rVV10", "program": "our DFT code", "energy_above_hull_meV_per_atom": 238, "magnetic_order": "none"}, "notes_on_the_results": {"notes": ["What a shell has below the lowest energy that is counted, as in the 2s bands of N, O and F, is left out, so its count can be short. That limit may run through a band here, so the marks and centres of H 1s and N 2p may depend on it.", "The remaining notes are on the crystal's structure and ground state.", "Its volume ends 6% smaller than in the measured structure from which it began. The calculation leaves out thermal and zero-point expansion."]}, "run_times": {"this_property": ["Our DFT code, r²SCAN+rVV10 single point with density of states (46 atoms, 48 k-points, 432-point k-mesh for the density of states): 92 s on 16 vCPUs (AMD EPYC)."]}}